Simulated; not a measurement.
{"formula": "ZrTe3O8", "space_group": "Ia-3", "property": "relaxed structure and ground state", "method": {"name": "revPBE", "program": "dft", "in_general": "The crystal is relaxed with density functional theory in a plane-wave PAW code, using revPBE, a GGA functional, with spin. DFT starts from a learned potential's guess (PET-MAD or PET-OMat) where that lies near the starting structure, and from the starting structure too where the guess goes far. A few collinear magnetic orders are tried wherever a moment survives, and the relaxation keeps the starting symmetry unless such an order lowers it. All this is at 0 K, for perfectly ordered crystals, without zero-point energy, spin–orbit coupling, a Hubbard U or long-range dispersion forces."}, "structure": {"cell": {"a": 11.872}, "sites": [["Zr", "8a", 0, 0, 0], ["Te", "24d", 0.1864, 0, 0.25], ["O", "16c", 0.1636, 0.1636, 0.1636], ["O", "48e", 0.0612, 0.1433, 0.5853]], "relaxed_in": "revPBE", "starting_structure": "a measured one from the Crystallography Open Database", "before_relaxation": {"space_group": "Ia-3", "cell": {"a": 11.308}, "sites": [["Zr", "8a", 0, 0, 0], ["Te", "24d", 0.2064, 0, 0.25], ["O", "16c", 0.1707, 0.1707, 0.1707], ["O", "48e", 0.0621, 0.138, 0.6035]]}}, "values": {"volume_Å3_per_atom": 17.43, "density_g_per_cm3": 4.78, "formation_energy_eV_per_atom": -1.476, "band_gap_eV": 3.74, "least_direct_gap_eV": 3.75, "magnetic_order": "none"}, "measured": ["Measured at an unlisted temperature: a = 11.308 Å (Zeitschrift für Kristallographie - New Crystal Structures 218, 293, 2003; COD 8100418). The relaxed volume is 15.7% larger. In the measured cell, the relaxed fractional coordinates put every atom within 0.23 Å of its measured place."], "notes_on_the_results": {"notes": ["Relaxed ZrTe₃O₈: space group Ia-3, 48 atoms in the primitive cell, 17.43 Å³ per atom, 4.78 g/cm³", "Neighbours: Zr has 6 O at 2.11 Å [ZrO₆ octahedron, angles 87 to 93°]. Te has 4 O (2 at 1.89 and 2 at 2.21 Å, the nearest two 101° apart). O1 has 3 Te at 2.21 Å. O2 has 1 Te at 1.89 Å and 1 Zr at 2.11 Å (Te–O–Zr 135°).", "Formation energy: −1.476 eV per atom, from hcp Zr (space group P6_3/mmc), trigonal Te (space group P3_121) and O₂ molecules.", "Magnetism: no moments survive from a start with parallel spins.", "Band gap (revPBE): 3.74 eV, indirect, from a point near k = (0.36, 0, 0) to Γ. At their nearest, the two edges' k-points lie 0.19 Å⁻¹ apart. The least direct gap is 3.75 eV, at Γ. Here k is in the reciprocal axes of the conventional cell."]}, "run_times": {"this_calculation": ["The learned potential PET-MAD, first guess at the structure, which DFT may not use (48 atoms): 19 s on 4 vCPUs (AMD EPYC).", "revPBE single point, 2 runs (48 atoms): 20 s (4×4×4 k-mesh) and 25 s (3×3×3 k-mesh, spin-polarised) on 4 vCPUs (AMD EPYC).", "revPBE relaxation (48 atoms, 3×3×3 k-mesh, 8 steps): 11 s on 16 vCPUs (AMD EPYC).", "revPBE single point with band energies, 2 runs (48 atoms, 3×3×3 k-mesh): 8 s (bands at 8 k-points) and 12 s (bands at 14 k-points) on 16 vCPUs.", "Together these used 13 vCPU-minutes."]}}